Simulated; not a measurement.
{"formula": "MgHfAgIn", "space_group": "P4mm", "property": "plasma frequency and Fermi velocity", "method": {"name": "r²SCAN", "program": "The DFT code and BoltzTraP2 26.3.1", "known_error": "In our tests on 28 metals, its plasma frequencies missed the measured ones by 13% in the median and were mostly too high, most of all in the magnets Fe and FeSn, at 1.7 and 2.6 times the measured."}, "notes": ["BoltzTraP2 interpolated the bands from 243 irreducible k-points. The sums over the Fermi surface are at 300 K, without spin–orbit coupling. The plasma frequency is Drude's, unscreened. All electrons are taken to have one mean free path λ, which isn't calculated. Correlations that make electrons heavier are left out."], "structure": {"cell": {"a": 3.193, "c": 7.899}, "sites": [["Mg", "1a", 0, 0, 0], ["Hf", "1a", 0, 0, 0.4593], ["Ag", "1b", 0.5, 0.5, 0.2147], ["In", "1b", 0.5, 0.5, 0.7262]], "relaxed_in": "r²SCAN", "starting_structure": "a calculated one from the Alexandria database"}, "values": {"plasma_frequency_eV": 4.59, "rms_fermi_velocity_1e5_m_per_s": 5.65, "resistivity_times_mean_free_path_1e-16_ohm_m2": 13.9, "lowest_plasma_frequency_eV": 4.43, "highest_plasma_frequency_eV": 4.9, "resistivity_times_mean_free_path_along_best_axis_1e-16_ohm_m2": 13.1, "resistivity_times_mean_free_path_along_worst_axis_1e-16_ohm_m2": 14.3}, "ground_state": {"method": "r²SCAN", "program": "dft", "energy_above_hull_meV_per_atom": 97, "magnetic_order": "none"}, "notes_on_the_results": {"notes": ["The plasma frequency is 4.43 eV in the ab plane and 4.90 along c, with a root mean square of 4.59. On their own k-mesh, these sums have 0.51 states per eV and atom at the Fermi level.", "The resistivity times λ is 14.3 × 10⁻¹⁶ Ω m² in the ab plane and 13.1 along c, with a harmonic mean of 13.9."]}, "run_times": {"this_property": ["r²SCAN single point with band energies, 3 runs (4 atoms, 576 k-points): from 19 s (bands at 98 k-points) to 40 s (bands at 320 k-points) on 4 vCPUs (Intel Xeon), summing to 88 s.", "BoltzTraP2, band interpolation and Boltzmann transport, 2 runs (4 atoms, 3 bands): 12 s (98 irreducible k-points) and 12 s (243 irreducible k-points) on 4 vCPUs (AMD EPYC).", "Together these used 7.5 vCPU-minutes."]}}